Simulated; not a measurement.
{"material": "amorphous Si₈₆Y₁₄ oxynitride with 72% N", "family": "silicate glasses and oxynitrides", "design": {"base": "Si", "second": "Y", "second_percent": 14, "third": null, "third_percent": 0, "fourth": null, "fourth_percent": 0, "nitrogen": 72}, "nominal_atomic_percent": {"N": 42.24, "O": 16.43, "Si": 35.55, "Y": 5.79}, "method": "One cell of this glass, which learned potentials quenched from the melt and DFT then relaxed. One cell's values scatter about the glass's. Springs kept the hot anions from pairing. So fast a quench leaves more disorder than a real glass has, and the composition may really crystallise or unmix. VASP then calculated the cells in r²SCAN+rVV10 at one k-point, without spin. A cell counts as relaxed if no force is over 0.15 eV/Å. A learned potential proposes how the ions follow a strain or a field, and directions in which it slides are pinned. That can leave one cell's modulus a fifth too high. The moduli are Voigt's averages, an upper bound. Neighbours are counted within 1.32 times the cation's usual distance to its three nearest anions, and their means are over the cations. The mean bond length averages each kind of bond's median. The formation energy is from the elements' crystals and molecules, whose runs had their own cutoff and k-meshes, with no correction. The electrons' responses are plain r²SCAN's. The spectrum is of independent electrons on a finer mesh, with the empty bands raised by HSE06's shift. Tauc's line is fitted where α is 30,000 to 200,000 per cm, and no gap is given where it ends well below the cells' lowest transitions. The index is at 633 nm, from ε∞ in a finite field, with that spectrum's dispersion.", "check_against_measurements": {"summary": "Against measurements on dense films and bulk glasses of oxides and oxynitrides, this method's mean error, and its root-mean-square error in a change, were: density 1% low and 5% (45 cases); Young's modulus 18% low and 21% (29 cases); index 1% high and 3% (34 cases); dielectric constant κ 3% low and 37% (76 cases); Tauc gap 13% low and 23% (31 cases, and 1 with no value). Over amorphous materials of all sorts, they were 1% high and 2% for 50 bond lengths, and 1% high and 13% for 53 coordination numbers. No formation energy or thermal conductivity was compared.", "properties": {"density": {"bar": "met", "least_change_taken_as_resolved": "12%"}, "Young's modulus": {"bar": "missed, with an error in a change of 21% (23% among films), against a bar of 11% and 64% for predicting no change", "least_change_taken_as_resolved": "26%"}, "refractive index": {"bar": "missed, with an error in a change of 4.1% among films, against a bar of 3.5% and 19% for predicting no change", "least_change_taken_as_resolved": "7%"}, "dielectric constant κ": {"bar": "missed, with an error in a change of 37% (45% among films), against a bar of 15% and 90% for predicting no change", "least_change_taken_as_resolved": "45%"}, "Tauc gap": {"bar": "missed, with an error in a change of 23%, against a bar of 9% and 39% for predicting no change", "least_change_taken_as_resolved": "26%"}, "mean bond length": {"bar": "missed, with an error in a change of 2.7% among films, against a bar of 2% and 22% for predicting no change", "least_change_taken_as_resolved": "4%"}, "mean coordination number": {"bar": "missed, with an error in a change of 13% (15% among films), against a bar of 10% and 69% for predicting no change", "least_change_taken_as_resolved": "17%"}}}, "atoms_in_the_cell": {"N": 42, "O": 16, "Si": 35, "Y": 6}, "density_g_per_cm3": 3.309, "youngs_modulus_gpa": 200.118, "mean_coordination": 4.439, "mean_bond_length_angstrom": 1.889, "formation_energy_ev_per_atom": -1.705, "static_dielectric_constant": 8.92, "refractive_index": 1.954, "tauc_gap_ev": 4.689, "bulk_modulus_gpa": 135.345, "shear_modulus_gpa": 79.819, "electronic_dielectric_constant": 3.713, "hse06_gap_between_levels_at_gamma_ev": 4.304, "failures": [], "structure_from_the_learned_potential": {"cubic_cell_side_angstrom": 10.591, "positions_angstrom": {"N": [[3.372, 7.173, 4.894], [6.486, 5.936, 1.007], [10.238, 4.371, 8.059], [4.639, 1.327, 2.466], [1.887, 3.935, 1.938], [1.892, 1.012, 8.925], [5.84, 4.583, 9.2], [5.619, 8.644, 5.793], [1.499, 5.709, 6.644], [5.163, 0.645, 6.712], [3.683, 9.874, 4.404], [3.078, 9.228, 6.744], [5.544, 4.52, 3.184], [9.252, 5.754, 5.72], [3.368, 2.998, 7.12], [5.136, 3.51, 0.754], [3.755, 5.96, 0.114], [1.16, 3.089, 4.745], [8.524, 5.664, 9.843], [10.573, 9.45, 2.23], [4.302, 6.914, 7.606], [6.905, 10.516, 8.901], [3.47, 4.635, 4.996], [8.306, 8.039, 1.344], [1.17, 5.704, 3.833], [2.209, 7.845, 9.115], [1.108, 5.64, 10.12], [6.068, 9.833, 1.0], [0.038, 8.535, 10.459], [6.108, 7.534, 3.083], [1.998, 7.415, 1.511], [7.044, 2.084, 2.525], [6.944, 9.891, 3.375], [8.815, 0.176, 0.297], [5.971, 3.22, 5.595], [2.561, 3.375, 9.838], [6.031, 5.993, 5.439], [9.515, 1.486, 8.425], [3.645, 1.935, 4.89], [7.436, 2.346, 10.054], [4.662, 9.46, 8.98], [4.697, 1.783, 9.168]], "O": [[10.383, 3.738, 0.076], [10.178, 0.915, 4.061], [8.05, 5.614, 3.279], [0.363, 1.453, 1.496], [6.814, 7.853, 9.797], [9.375, 2.642, 5.972], [0.774, 1.066, 6.482], [7.803, 3.744, 7.716], [2.026, 0.749, 3.07], [7.4, 6.386, 7.583], [10.308, 7.069, 8.046], [9.85, 3.629, 3.04], [2.336, 9.969, 0.794], [0.19, 9.636, 8.016], [7.985, 7.888, 5.1], [1.009, 8.529, 4.779]], "Si": [[4.462, 9.891, 5.952], [9.26, 3.008, 7.643], [1.257, 8.857, 1.117], [4.812, 7.122, 6.03], [5.329, 0.372, 8.391], [7.681, 6.857, 0.18], [5.218, 4.561, 4.917], [6.134, 9.328, 9.904], [0.504, 0.647, 8.074], [2.24, 5.887, 5.185], [4.781, 2.193, 6.153], [2.55, 8.708, 5.143], [0.52, 8.283, 8.838], [1.475, 4.104, 0.298], [6.837, 8.723, 2.043], [10.13, 5.053, 9.642], [9.442, 9.323, 0.812], [3.569, 8.363, 8.175], [7.711, 6.465, 5.988], [0.445, 0.438, 2.743], [6.577, 5.907, 2.703], [6.235, 0.516, 2.32], [10.446, 5.756, 6.992], [0.817, 4.078, 3.303], [5.217, 5.154, 0.131], [0.1, 1.868, 5.282], [2.999, 2.229, 8.659], [2.678, 3.165, 5.488], [3.514, 0.789, 3.697], [6.605, 8.574, 4.434], [2.314, 6.832, 10.542], [7.36, 5.086, 8.565], [5.868, 2.892, 9.875], [5.555, 2.94, 2.287], [8.177, 0.908, 9.494]], "Y": [[10.075, 7.293, 3.857], [8.973, 2.367, 1.196], [2.586, 1.414, 0.742], [3.188, 5.878, 2.537], [8.086, 3.723, 4.416], [3.026, 5.196, 8.296]]}}, "structure_relaxed_by_dft": {"cubic_cell_side_angstrom": 10.581, "positions_angstrom": {"N": [[3.367, 7.168, 4.88], [6.471, 5.934, 1.013], [10.223, 4.36, 8.048], [4.641, 1.327, 2.46], [1.896, 3.932, 1.939], [1.896, 0.992, 8.905], [5.822, 4.58, 9.185], [5.617, 8.64, 5.792], [1.505, 5.706, 6.651], [5.163, 0.644, 6.708], [3.68, 9.865, 4.398], [3.072, 9.215, 6.73], [5.544, 4.502, 3.187], [9.266, 5.765, 5.714], [3.359, 2.99, 7.112], [5.132, 3.505, 0.75], [3.751, 5.961, 0.106], [1.157, 3.09, 4.742], [8.51, 5.656, 9.836], [10.558, 9.448, 2.231], [4.302, 6.915, 7.595], [6.899, 10.499, 8.895], [3.468, 4.639, 4.994], [8.303, 8.02, 1.352], [1.17, 5.7, 3.829], [2.199, 7.835, 9.1], [1.106, 5.637, 10.119], [6.067, 9.82, 1.001], [0.041, 8.531, 10.454], [6.097, 7.523, 3.09], [2.0, 7.419, 1.512], [7.044, 2.088, 2.526], [6.937, 9.88, 3.37], [8.804, 0.175, 0.306], [5.973, 3.216, 5.601], [2.555, 3.37, 9.828], [6.03, 5.991, 5.427], [9.504, 1.48, 8.413], [3.646, 1.935, 4.883], [7.423, 2.341, 10.05], [4.658, 9.446, 8.964], [4.687, 1.781, 9.154]], "O": [[10.375, 3.736, 0.073], [10.147, 0.941, 4.047], [8.041, 5.594, 3.288], [0.369, 1.456, 1.485], [6.797, 7.838, 9.792], [9.354, 2.646, 5.958], [0.776, 1.062, 6.468], [7.786, 3.73, 7.712], [2.017, 0.765, 3.079], [7.4, 6.376, 7.567], [10.294, 7.046, 8.064], [9.845, 3.629, 3.023], [2.345, 9.965, 0.814], [0.179, 9.619, 8.0], [7.977, 7.878, 5.089], [1.006, 8.514, 4.762]], "Si": [[4.457, 9.884, 5.948], [9.245, 3.002, 7.634], [1.256, 8.858, 1.127], [4.811, 7.118, 6.019], [5.326, 0.371, 8.385], [7.671, 6.848, 0.187], [5.215, 4.555, 4.92], [6.122, 9.315, 9.893], [0.501, 0.641, 8.06], [2.234, 5.885, 5.187], [4.779, 2.19, 6.152], [2.547, 8.703, 5.131], [0.512, 8.274, 8.834], [1.473, 4.105, 0.3], [6.826, 8.702, 2.043], [10.121, 5.054, 9.624], [9.431, 9.314, 0.816], [3.559, 8.358, 8.165], [7.716, 6.448, 5.974], [0.444, 0.446, 2.74], [6.567, 5.898, 2.709], [6.239, 0.512, 2.313], [10.441, 5.748, 6.988], [0.823, 4.076, 3.3], [5.207, 5.15, 0.133], [0.096, 1.877, 5.279], [2.988, 2.224, 8.649], [2.678, 3.165, 5.48], [3.513, 0.788, 3.691], [6.598, 8.569, 4.435], [2.308, 6.832, 10.531], [7.348, 5.077, 8.553], [5.857, 2.886, 9.86], [5.545, 2.935, 2.28], [8.169, 0.905, 9.486]], "Y": [[10.049, 7.272, 3.851], [8.983, 2.373, 1.186], [2.588, 1.426, 0.748], [3.199, 5.909, 2.554], [8.049, 3.643, 4.349], [3.05, 5.197, 8.292]]}}, "run_times": ["melt and quench on the learned potential PET-MAD-S 1.6 (with VASP's single points, to correct its pressure), 6 runs (99 to 104 atoms): 2,997 to 3,260 s each on 4 vCPUs (Intel Xeon).", "r²SCAN+rVV10 relaxation in VASP, 6 runs (99 to 104 atoms): 196 to 952 s each on 16 vCPUs (AMD EPYC, Intel Xeon).", "r²SCAN response to a field in VASP, 4 runs (99 to 104 atoms): 633 to 1,052 s each on 16 vCPUs (AMD EPYC, Intel Xeon).", "r²SCAN+rVV10 force constants in VASP, 4 runs (99 to 104 atoms): 366 to 464 s each on 16 vCPUs (Intel Xeon).", "r²SCAN+rVV10 elastic constants in VASP, 6 runs (99 to 104 atoms): 544 to 684 s each on 16 vCPUs (AMD EPYC, Intel Xeon).", "HSE06 levels in VASP, 4 runs (99 to 104 atoms): 101 to 202 s each on 16 vCPUs (AMD EPYC, Intel Xeon).", "r²SCAN optical spectrum in VASP, 4 runs (99 to 104 atoms): 432 to 822 s each on 16 vCPUs (AMD EPYC, Intel Xeon)."]}